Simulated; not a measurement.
{"formula": "Ba3Ir2H12", "space_group": "P-3m1", "property": "infrared spectrum", "method": {"name": "r²SCAN, from the harmonic vibrations at Γ and the Born charges", "program": "dft", "known_error": "In our tests of r²SCAN on 200 measured infrared and Raman lines of 41 crystals, half of the frequencies were within 1.6% and nine in ten within 7%, soft ones worst, but no intensity was compared with a measurement."}, "notes": ["By symmetry, the optical modes are 6A1g + 8Eg, seen in Raman spectra alone; 6A2u + 8Eu, seen in infrared spectra alone; and 2A1u + 2A2g, seen in neither.", "Only a few kinds of bond are examined in naming a mode's motion, so it may also stretch others.", "The lines are at their harmonic, transverse frequencies. Stability away from Γ wasn't calculated. Intensities are areas, averaged over directions and for a mole of the formula as it's written. A relative one has the largest as 100, and is null where symmetry forbids the line. Brackets give the direction of the field that is absorbed. Only the main shares of the kinetic energy are given.", "The values leave out spin–orbit coupling.", "The remaining notes are on the crystal's structure and ground state.", "The gap in r²SCAN is typically 20 to 30% too narrow, by our tests.", "With spin–orbit coupling a gap in r²SCAN is usually too narrow, so it needn't be nearer the real one than the gap without."], "structure": {"cell": {"a": 5.48, "c": 8.887}, "sites": [["Ba", "1a", 0, 0, 0], ["Ba", "2d", "1/3", "2/3", 0.3592], ["Ir", "2d", "1/3", "2/3", 0.7596], ["H", "6i", 0.1867, 0.8133, 0.6528], ["H", "6i", 0.4733, 0.5267, 0.8716]], "relaxed_in": "r²SCAN", "starting_structure": "a calculated one from the Materials Project"}, "values": {"infrared_active_lines": 14, "strongest_line_cm-1": 1640, "its_intensity_km_per_mol": 8665, "total_intensity_km_per_mol": 14245, "highest_polar_longitudinal_frequency_cm-1": 2049, "lines": [{"frequency_cm-1": 47, "symmetry": "Eg", "relative_intensity": null, "raman_active": true, "kinetic_energy": "Ir 66%, Ba 33%", "motion": "shifts IrH₆ groups"}, {"frequency_cm-1": 53, "symmetry": "Eu (⊥ c)", "relative_intensity": 2, "raman_active": false, "kinetic_energy": "Ba 90%"}, {"frequency_cm-1": 68, "symmetry": "A2u (∥ c)", "relative_intensity": 2, "raman_active": false, "kinetic_energy": "Ba 65%, Ir 34%"}, {"frequency_cm-1": 90, "symmetry": "A1g", "relative_intensity": null, "raman_active": true, "kinetic_energy": "Ba 57%, Ir 42%"}, {"frequency_cm-1": 111, "symmetry": "A2u (∥ c)", "relative_intensity": 0, "raman_active": false, "kinetic_energy": "Ba 84%, Ir 16%"}, {"frequency_cm-1": 112, "symmetry": "A1g", "relative_intensity": null, "raman_active": true, "kinetic_energy": "Ir 55%, Ba 43%", "motion": "shifts IrH₆ groups"}, {"frequency_cm-1": 119, "symmetry": "Eu (⊥ c)", "relative_intensity": 5, "raman_active": false, "kinetic_energy": "Ba 59%, Ir 40%"}, {"frequency_cm-1": 121, "symmetry": "Eg", "relative_intensity": null, "raman_active": true, "kinetic_energy": "Ba 67%, Ir 32%"}, {"frequency_cm-1": 391, "symmetry": "Eg", "relative_intensity": null, "raman_active": true, "kinetic_energy": "H 100%", "motion": "turns IrH₆ groups"}, {"frequency_cm-1": 395, "symmetry": "Eu (⊥ c)", "relative_intensity": 0, "raman_active": false, "kinetic_energy": "H 100%", "motion": "turns IrH₆ groups"}, {"frequency_cm-1": 492, "symmetry": "A2g", "relative_intensity": null, "raman_active": false, "kinetic_energy": "H 100%", "motion": "turns IrH₆ groups"}, {"frequency_cm-1": 494, "symmetry": "A1u", "relative_intensity": null, "raman_active": false, "kinetic_energy": "H 100%", "motion": "turns IrH₆ groups"}, {"frequency_cm-1": 741, "symmetry": "A1g", "relative_intensity": null, "raman_active": true, "kinetic_energy": "H 99%", "motion": "bends IrH₆ groups"}, {"frequency_cm-1": 749, "symmetry": "A2u (∥ c)", "relative_intensity": 0, "raman_active": false, "kinetic_energy": "H 99%", "motion": "bends IrH₆ groups"}, {"frequency_cm-1": 791, "symmetry": "Eu (⊥ c)", "relative_intensity": 3, "raman_active": false, "kinetic_energy": "H 99%", "motion": "bends IrH₆ groups"}, {"frequency_cm-1": 791, "symmetry": "Eg", "relative_intensity": null, "raman_active": true, "kinetic_energy": "H 99%", "motion": "bends IrH₆ groups"}, {"frequency_cm-1": 821, "symmetry": "Eu (⊥ c)", "relative_intensity": 0, "raman_active": false, "kinetic_energy": "H 100%", "motion": "bends IrH₆ groups"}, {"frequency_cm-1": 824, "symmetry": "Eg", "relative_intensity": null, "raman_active": true, "kinetic_energy": "H 100%", "motion": "bends IrH₆ groups"}, {"frequency_cm-1": 869, "symmetry": "A2u (∥ c)", "relative_intensity": 2, "raman_active": false, "kinetic_energy": "H 99%", "motion": "bends IrH₆ groups"}, {"frequency_cm-1": 879, "symmetry": "A1g", "relative_intensity": null, "raman_active": true, "kinetic_energy": "H 99%", "motion": "bends IrH₆ groups"}, {"frequency_cm-1": 899, "symmetry": "A2g", "relative_intensity": null, "raman_active": false, "kinetic_energy": "H 100%", "motion": "bends IrH₆ groups"}, {"frequency_cm-1": 899, "symmetry": "A1u", "relative_intensity": null, "raman_active": false, "kinetic_energy": "H 100%", "motion": "bends IrH₆ groups"}, {"frequency_cm-1": 939, "symmetry": "Eu (⊥ c)", "relative_intensity": 0, "raman_active": false, "kinetic_energy": "H 99%", "motion": "bends IrH₆ groups"}, {"frequency_cm-1": 939, "symmetry": "Eg", "relative_intensity": null, "raman_active": true, "kinetic_energy": "H 99%", "motion": "bends IrH₆ groups"}, {"frequency_cm-1": 1640, "symmetry": "Eu (⊥ c)", "relative_intensity": 100, "raman_active": false, "kinetic_energy": "H 99%", "motion": "stretches Ir–H antisymmetrically"}, {"frequency_cm-1": 1660, "symmetry": "A2u (∥ c)", "relative_intensity": 48, "raman_active": false, "kinetic_energy": "H 99%", "motion": "stretches Ir–H antisymmetrically"}, {"frequency_cm-1": 1672, "symmetry": "Eg", "relative_intensity": null, "raman_active": true, "kinetic_energy": "H 99%", "motion": "stretches Ir–H antisymmetrically"}, {"frequency_cm-1": 1740, "symmetry": "A1g", "relative_intensity": null, "raman_active": true, "kinetic_energy": "H 99%", "motion": "stretches Ir–H antisymmetrically"}, {"frequency_cm-1": 2031, "symmetry": "Eu (⊥ c)", "relative_intensity": 2, "raman_active": false, "kinetic_energy": "H 100%", "motion": "stretches Ir–H antisymmetrically"}, {"frequency_cm-1": 2046, "symmetry": "Eg", "relative_intensity": null, "raman_active": true, "kinetic_energy": "H 100%", "motion": "stretches Ir–H antisymmetrically"}, {"frequency_cm-1": 2049, "symmetry": "A2u (∥ c)", "relative_intensity": 0, "raman_active": false, "kinetic_energy": "H 100%", "motion": "stretches Ir–H symmetrically"}, {"frequency_cm-1": 2055, "symmetry": "A1g", "relative_intensity": null, "raman_active": true, "kinetic_energy": "H 100%", "motion": "stretches Ir–H symmetrically"}]}, "ground_state": {"method": "r²SCAN", "program": "dft", "energy_above_hull_meV_per_atom": 0, "magnetic_order": "none"}, "notes_on_the_results": {"notes": ["The Born charges, as means over directions and each element's atoms, are 2.47 for Ba, −1.72 for Ir and −0.33 for H. A line's dipole needn't follow from the mean Born charges, since their principal values run from −1.08 to 0.11 for H."]}, "run_times": {"this_property": ["r²SCAN DFPT Γ-point phonons, permittivity and Born charges with their ground state (17 atoms, 75 k-points, further k-points of its own for the field's response): 15 s on 16 vCPUs (AMD EPYC)."]}}